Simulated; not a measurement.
{"formula": "Rb2PtTe2", "space_group": "Immm", "property": "refractive index and optical absorption", "method": {"name": "r²SCAN+rVV10 by independent particles, moved to HSE06's gap, without excitons, local fields, phonons or spin–orbit coupling", "program": "dft", "known_error": "In our tests on 54 crystals with direct gaps over 1.2 eV, it missed the refractive index measured below the gap by 3% on average, while Abbe numbers were about a quarter too high, and absorption near the edge was often only half the measured."}, "notes": ["If p, d or f levels of Pt and Te form a band edge, spin–orbit coupling mixes them, which can brighten a weak or forbidden transition, though not one that parity forbids, and can shrink the spread between polarisations.", "The onsets share the error of HSE06's gap. In our tests on nine compounds of Pd, Pt or Ir without moments, none an oxide, fluoride or chloride, HSE06 missed the measured gap by 0.3 eV on average, either way.", "Coordinates of k are in the reciprocal axes of the conventional cell.", "The remaining notes are on the crystal's structure and ground state.", "Without spin–orbit coupling, a narrow gap in r²SCAN+rVV10 of a compound of Sb, Te, Hg or Tl can be too wide as well as too narrow."], "caution": "Some of these results are doubtful; see the notes after them.", "structure": {"cell": {"a": 3.998, "b": 8.076, "c": 10.631}, "sites": [["Rb", "4i", 0, 0, 0.2976], ["Pt", "2b", 0, 0.5, 0.5], ["Te", "4g", 0, 0.216, 0]], "relaxed_in": "r²SCAN+rVV10", "starting_structure": "a calculated one from the Materials Project"}, "values": {"refractive_index_at_long_wavelengths": 2.51, "electronic_permittivity": 6.33, "refractive_index_at_589_nm": 2.87, "refractive_index_at_589_nm_by_polarisation": {"along a": 3.42, "along b": 2.87, "along c": 2.19}, "birefringence_at_long_wavelengths": 0.787, "birefringence_at_589_nm": 1.231, "abbe_number": null, "onset_of_direct_absorption_at_1_per_μm_eV": 2.47, "onset_above_band_gap_eV": 0.77, "onset_of_direct_absorption_at_10_per_μm_eV": 2.72, "direct_absorption_at_589_nm_per_μm": 0, "efficiency_of_an_ideal_solar_cell_0.5_μm_thick_by_direct_absorption_percent": 8.6}, "ground_state": {"method": "r²SCAN+rVV10", "program": "dft", "energy_above_hull_meV_per_atom": 0, "magnetic_order": "none"}, "notes_on_the_results": {"notes": ["Every transition is moved up by 0.64 eV, which makes the least direct gap 2.29 eV, as in HSE06. The band gap in HSE06 is 1.70 eV, and without phonons nothing is absorbed between the two.", "The transition across r²SCAN+rVV10's least direct gap, at a point near k = (0.24, 0.51, 0), is forbidden or nearly so: its Kane energy 2|p|²/m is under 0.01 eV. The first transition at that point whose mean Kane energy is 1 eV or more lies 0.39 eV higher.", "Some polarisation reaches 1 per μm at 2.34 eV, and at 2.58 eV all of them do, a spread of 0.24 eV. By axis, it is first reached at 2.49 eV along a, 2.34 eV along b and 2.58 eV along c.", "Up to 9 eV, the mean ε₂, smoothed, has peaks of 9.9 at 3.3 eV and 9.0 at 5.5 eV.", "The mean index rises by 0.5189 from 656 to 486 nm, for an Abbe number of 3.6, which doesn't count, since the crystal absorbs at or near those wavelengths.", "Sunlight (AM1.5G) offers 22.5 mA/cm² above the band gap of 1.70 eV, of which a film 500 nm thick on a mirror, with no reflection at its front, absorbs 6.9 by direct transitions. With only the radiative loss of a perfect absorber with that gap, a film's efficiency would be 8.6%. With so indirect a gap a real film also absorbs with a phonon's help, as silicon does, and could be far more efficient.", "Spin–orbit coupling, which is left out, narrows the least direct gap by 0.13 eV, and may move the onsets by as much."]}, "run_times": {"this_property": ["HSE06 single point with band energies (5 atoms, 128 k-points, bands at 5 k-points): 27 s on 16 vCPUs (Intel Xeon).", "r²SCAN+rVV10 single point with independent-particle optics, 2 runs (5 atoms, 135 k-points): 17 s (1 k-point for the optics, 16 empty bands) and 1.9 min (35 empty bands) on 4 vCPUs (AMD EPYC).", "Together these used 16 vCPU-minutes."]}}